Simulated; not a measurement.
{"formula": "LuNiGe", "space_group": "Pnma", "property": "plasma frequency and Fermi velocity", "method": {"name": "r²SCAN", "program": "The DFT code and BoltzTraP2 26.3.1", "known_error": "In our tests on 28 metals, its plasma frequencies missed the measured ones by 13% in the median and were mostly too high, most of all in the magnets Fe and FeSn, at 1.7 and 2.6 times the measured."}, "notes": ["BoltzTraP2 interpolated the bands from 3310 irreducible k-points. The sums over the Fermi surface are at 300 K, without spin–orbit coupling. The plasma frequency is Drude's, unscreened. All electrons are taken to have one mean free path λ, which isn't calculated. Correlations that make electrons heavier are left out."], "caution": "The crystal's structure or ground state is in some doubt; see the notes after the results.", "values": {"plasma_frequency_eV": 3.8, "rms_fermi_velocity_1e5_m_per_s": 4.51, "resistivity_times_mean_free_path_1e-16_ohm_m2": 16.2, "lowest_plasma_frequency_eV": 3.25, "highest_plasma_frequency_eV": 4.63, "resistivity_times_mean_free_path_along_best_axis_1e-16_ohm_m2": 10.5, "resistivity_times_mean_free_path_along_worst_axis_1e-16_ohm_m2": 25.4}, "structure": {"cell": {"a": 6.711, "b": 4.143, "c": 7.164}, "sites": [["Lu", "4c", 0.0065, 0.25, 0.2066], ["Ni", "4c", 0.3093, 0.25, 0.9197], ["Ge", "4c", 0.1998, 0.25, 0.5903]], "relaxed_in": "r²SCAN", "starting_structure": "a calculated one from the Materials Project"}, "ground_state": {"method": "r²SCAN", "program": "dft", "energy_above_hull_meV_per_atom": 0, "magnetic_order": "none"}, "notes_on_the_results": {"notes": ["The plasma frequency is 4.63 eV along b, 3.36 along a and 3.25 along c, with a root mean square of 3.80. On their own k-mesh, these sums have 0.45 states per eV and atom at the Fermi level.", "The resistivity times λ is 10.5 × 10⁻¹⁶ Ω m² along b, 19.4 along a and 25.4 along c, with a harmonic mean of 16.2.", "The remaining notes are on the crystal's structure and ground state.", "Learned potentials relaxed some other structures of this formula and put them higher, and DFT didn't calculate them, so one may still be lower."]}, "run_times": {"this_property": ["r²SCAN single point with band energies, 14 runs (12 atoms, 224 k-points): from 13 s (bands at 81 k-points) to 36 s (bands at 320 k-points) on 16 vCPUs (AMD EPYC), summing to 6.8 min.", "BoltzTraP2, band interpolation and Boltzmann transport, 4 runs (12 atoms, 6 bands): from 6 s (81 irreducible k-points) to 13 s (1,211 irreducible k-points) on 4 vCPUs (AMD EPYC), summing to 32 s.", "BoltzTraP2, band interpolation and Boltzmann transport (12 atoms, 6 bands, 3,310 irreducible k-points): 64 s on 32 vCPUs (AMD EPYC).", "Together these used 2.4 vCPU-hours."]}}